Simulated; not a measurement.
{"material": "amorphous Al₅₃B₂₆Na₁₂Si₉ oxide", "family": "silicate glasses and oxynitrides", "design": {"base": "Al", "second": "Si", "second_percent": 9, "third": "B", "third_percent": 26, "fourth": "Na", "fourth_percent": 12, "nitrogen": 0}, "nominal_atomic_percent": {"Al": 21.86, "B": 10.72, "Na": 4.95, "O": 58.76, "Si": 3.71}, "method": "One cell of this glass, which learned potentials quenched from the melt and DFT then relaxed. One cell's values scatter about the glass's. Springs kept the hot anions from pairing. So fast a quench leaves more disorder than a real glass has, and the composition may really crystallise or unmix. VASP then calculated the cells in r²SCAN+rVV10 at one k-point, without spin. A cell counts as relaxed if no force is over 0.15 eV/Å. A learned potential proposes how the ions follow a strain or a field, and directions in which it slides are pinned. That can leave one cell's modulus a fifth too high. The moduli are Voigt's averages, an upper bound. Neighbours are counted within 1.32 times the cation's usual distance to its three nearest anions, and their means are over the cations. The mean bond length averages each kind of bond's median. The formation energy is from the elements' crystals and molecules, whose runs had their own cutoff and k-meshes, with no correction. The electrons' responses are plain r²SCAN's. The spectrum is of independent electrons on a finer mesh, with the empty bands raised by HSE06's shift. Tauc's line is fitted where α is 30,000 to 200,000 per cm, and no gap is given where it ends well below the cells' lowest transitions. The index is at 633 nm, from ε∞ in a finite field, with that spectrum's dispersion.", "check_against_measurements": {"summary": "Against measurements on dense films and bulk glasses of oxides and oxynitrides, this method's mean error, and its root-mean-square error in a change, were: density 1% low and 5% (45 cases); Young's modulus 18% low and 21% (29 cases); index 1% high and 3% (34 cases); dielectric constant κ 3% low and 37% (76 cases); Tauc gap 13% low and 23% (31 cases, and 1 with no value). Over amorphous materials of all sorts, they were 1% high and 2% for 50 bond lengths, and 1% high and 13% for 53 coordination numbers. No formation energy or thermal conductivity was compared.", "properties": {"density": {"bar": "met", "least_change_taken_as_resolved": "12%"}, "Young's modulus": {"bar": "missed, with an error in a change of 21% (23% among films), against a bar of 11% and 64% for predicting no change", "least_change_taken_as_resolved": "26%"}, "refractive index": {"bar": "missed, with an error in a change of 4.1% among films, against a bar of 3.5% and 19% for predicting no change", "least_change_taken_as_resolved": "7%"}, "dielectric constant κ": {"bar": "missed, with an error in a change of 37% (45% among films), against a bar of 15% and 90% for predicting no change", "least_change_taken_as_resolved": "57%"}, "Tauc gap": {"bar": "missed, with an error in a change of 23%, against a bar of 9% and 39% for predicting no change", "least_change_taken_as_resolved": "26%"}, "mean bond length": {"bar": "missed, with an error in a change of 2.7% among films, against a bar of 2% and 22% for predicting no change", "least_change_taken_as_resolved": "4%"}, "mean coordination number": {"bar": "missed, with an error in a change of 13% (15% among films), against a bar of 10% and 69% for predicting no change", "least_change_taken_as_resolved": "17%"}}}, "atoms_in_the_cell": {"Al": 22, "B": 11, "Na": 5, "O": 60, "Si": 4}, "density_g_per_cm3": 2.306, "youngs_modulus_gpa": 58.396, "mean_coordination": 4.048, "mean_bond_length_angstrom": 1.785, "formation_energy_ev_per_atom": -2.932, "bulk_modulus_gpa": 51.499, "shear_modulus_gpa": 22.272, "failures": [], "structure_from_the_learned_potential": {"cubic_cell_side_angstrom": 11.1, "positions_angstrom": {"Al": [[4.908, 0.264, 5.711], [2.36, 4.23, 4.614], [0.846, 5.769, 2.904], [5.024, 10.103, 8.359], [4.491, 3.049, 9.106], [9.911, 0.263, 1.322], [8.948, 5.518, 1.82], [8.989, 0.047, 9.427], [6.97, 1.398, 1.852], [7.05, 1.144, 7.795], [5.572, 2.755, 3.674], [6.205, 10.298, 3.56], [5.222, 3.637, 0.572], [6.24, 3.232, 6.348], [6.808, 4.845, 9.003], [0.497, 9.018, 2.586], [2.221, 10.532, 7.015], [10.456, 4.514, 5.736], [3.126, 7.752, 8.078], [9.248, 1.634, 6.265], [3.238, 2.3, 6.185], [2.179, 2.472, 0.075]], "B": [[0.108, 4.377, 0.589], [8.65, 0.179, 3.806], [6.087, 0.358, 10.317], [7.913, 4.49, 4.345], [6.357, 8.924, 1.058], [1.946, 1.618, 8.594], [3.683, 4.626, 2.518], [9.644, 8.208, 9.488], [1.457, 0.329, 1.777], [9.046, 4.587, 10.361], [0.224, 8.947, 5.412]], "Na": [[0.644, 0.915, 4.523], [3.863, 10.319, 0.906], [10.716, 3.415, 8.504], [8.881, 8.048, 4.48], [2.946, 5.637, 10.591]], "O": [[7.561, 2.096, 6.324], [5.108, 9.979, 4.776], [4.979, 2.141, 5.435], [4.245, 4.91, 1.34], [10.425, 4.271, 10.567], [1.115, 9.75, 5.997], [5.988, 8.769, 8.768], [4.87, 11.098, 9.822], [3.848, 4.661, 8.65], [3.122, 2.207, 8.03], [10.722, 5.02, 1.746], [10.142, 9.543, 1.537], [6.095, 1.011, 3.35], [5.868, 11.063, 7.149], [8.579, 0.786, 2.439], [5.797, 2.449, 7.995], [10.437, 2.859, 6.279], [9.583, 0.782, 10.854], [11.029, 5.437, 7.105], [8.948, 0.82, 7.833], [5.967, 4.837, 7.213], [5.949, 3.781, 10.111], [1.39, 3.955, 0.646], [3.863, 2.786, 10.798], [6.246, 0.663, 0.509], [7.181, 0.417, 9.458], [7.695, 9.153, 0.783], [9.64, 7.666, 10.777], [8.325, 5.011, 0.307], [9.416, 0.768, 4.728], [3.421, 9.507, 7.815], [0.613, 4.957, 4.484], [5.566, 8.193, 0.245], [2.358, 1.092, 1.118], [1.997, 2.606, 5.016], [3.219, 0.489, 6.056], [8.522, 4.379, 9.122], [0.229, 0.838, 2.138], [10.871, 9.242, 4.158], [7.923, 10.149, 3.957], [5.761, 9.506, 2.109], [2.565, 5.256, 3.067], [10.783, 7.824, 6.027], [3.546, 4.306, 6.05], [8.773, 4.887, 5.313], [1.386, 0.527, 8.057], [1.385, 2.228, 9.658], [9.392, 9.497, 9.279], [3.97, 6.757, 6.924], [1.761, 10.125, 2.077], [3.887, 7.421, 9.627], [8.174, 4.648, 3.046], [0.862, 7.374, 2.408], [4.057, 3.636, 3.391], [6.195, 2.985, 1.896], [6.433, 6.388, 9.593], [9.929, 7.327, 8.49], [1.428, 7.453, 8.07], [6.665, 3.864, 4.651], [8.914, 7.238, 2.164]], "Si": [[9.081, 8.366, 1.02], [4.296, 5.237, 7.213], [5.503, 7.646, 9.795], [0.021, 7.005, 7.445]]}}, "structure_relaxed_by_dft": {"cubic_cell_side_angstrom": 11.102, "positions_angstrom": {"Al": [[4.896, 0.266, 5.706], [2.373, 4.219, 4.595], [0.846, 5.768, 2.904], [5.026, 10.104, 8.352], [4.487, 3.053, 9.101], [9.91, 0.273, 1.343], [8.941, 5.528, 1.816], [8.969, 0.05, 9.44], [6.967, 1.384, 1.851], [7.045, 1.146, 7.792], [5.565, 2.747, 3.669], [6.186, 10.286, 3.568], [5.239, 3.641, 0.561], [6.232, 3.225, 6.34], [6.815, 4.84, 8.991], [0.5, 9.022, 2.592], [2.218, 10.524, 7.022], [10.471, 4.493, 5.733], [3.139, 7.753, 8.068], [9.248, 1.632, 6.281], [3.232, 2.301, 6.191], [2.187, 2.484, 0.091]], "B": [[0.105, 4.384, 0.59], [8.639, 0.168, 3.826], [6.072, 0.355, 10.321], [7.911, 4.479, 4.343], [6.367, 8.926, 1.054], [1.949, 1.617, 8.61], [3.69, 4.629, 2.504], [9.661, 8.22, 9.493], [1.467, 0.339, 1.791], [9.049, 4.585, 10.353], [0.215, 8.952, 5.417]], "Na": [[0.614, 0.936, 4.542], [3.875, 10.347, 0.902], [10.756, 3.447, 8.499], [8.876, 8.039, 4.488], [2.95, 5.637, 10.59]], "O": [[7.563, 2.103, 6.328], [5.067, 9.979, 4.77], [4.971, 2.136, 5.43], [4.266, 4.915, 1.33], [10.432, 4.273, 10.564], [1.089, 9.767, 6.018], [6.002, 8.78, 8.765], [4.854, 11.096, 9.816], [3.849, 4.668, 8.639], [3.115, 2.222, 8.034], [10.713, 5.032, 1.744], [10.152, 9.557, 1.551], [6.091, 1.004, 3.355], [5.865, 11.065, 7.139], [8.571, 0.776, 2.457], [5.78, 2.446, 7.984], [10.454, 2.842, 6.29], [9.551, 0.777, 10.877], [11.035, 5.427, 7.1], [8.936, 0.818, 7.843], [5.975, 4.832, 7.208], [5.955, 3.778, 10.096], [1.392, 3.963, 0.657], [3.868, 2.802, 10.797], [6.233, 0.643, 0.515], [7.165, 0.423, 9.458], [7.707, 9.167, 0.78], [9.664, 7.688, 10.79], [8.325, 5.011, 0.3], [9.408, 0.758, 4.749], [3.429, 9.503, 7.808], [0.62, 4.944, 4.48], [5.591, 8.186, 0.233], [2.378, 1.11, 1.141], [1.997, 2.603, 5.017], [3.214, 0.492, 6.075], [8.528, 4.376, 9.108], [0.233, 0.852, 2.145], [10.871, 9.252, 4.158], [7.903, 10.143, 3.978], [5.764, 9.495, 2.111], [2.563, 5.252, 3.05], [10.78, 7.818, 6.023], [3.552, 4.311, 6.042], [8.783, 4.849, 5.315], [1.402, 0.511, 8.086], [1.391, 2.232, 9.678], [9.386, 9.505, 9.275], [4.003, 6.769, 6.918], [1.767, 10.133, 2.088], [3.897, 7.425, 9.616], [8.163, 4.665, 3.043], [0.855, 7.376, 2.417], [4.051, 3.632, 3.387], [6.195, 2.974, 1.889], [6.435, 6.383, 9.573], [9.963, 7.329, 8.506], [1.447, 7.446, 8.04], [6.659, 3.853, 4.646], [8.912, 7.248, 2.168]], "Si": [[9.091, 8.383, 1.029], [4.308, 5.241, 7.203], [5.515, 7.648, 9.786], [0.027, 6.998, 7.437]]}}, "run_times": ["melt and quench on the learned potential PET-MAD-S 1.6 (with VASP's single points, to correct its pressure), 6 runs (97 to 102 atoms): 5,121 to 8,790 s each on 4 vCPUs (AMD EPYC).", "r²SCAN+rVV10 relaxation in VASP, 6 runs (97 to 102 atoms): 332 to 1,065 s each on 16 vCPUs (AMD EPYC, Intel Xeon).", "r²SCAN response to a field in VASP, 4 runs (97 to 102 atoms): 527 to 1,454 s each on 16 vCPUs (AMD EPYC, Intel Xeon).", "r²SCAN+rVV10 force constants in VASP, 4 runs (97 to 102 atoms): 799 to 1,468 s each on 16 vCPUs (AMD EPYC).", "r²SCAN+rVV10 elastic constants in VASP, 6 runs (97 to 102 atoms): 1,076 to 2,509 s each on 16 vCPUs (AMD EPYC, Intel Xeon).", "HSE06 levels in VASP, 4 runs (97 to 102 atoms): 78 to 185 s each on 16 vCPUs (Intel Xeon).", "r²SCAN optical spectrum in VASP, 4 runs (97 to 102 atoms): 510 to 1,225 s each on 16 vCPUs (AMD EPYC, Intel Xeon)."]}